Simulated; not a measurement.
{"formula": "Y3Cu3Sb4", "space_group": "I-43d", "property": "surface energy and band edges", "of": {"face": "(1 0 0)", "terminations": ["YCu, with 2 Sb at 0.45 Å beneath it as cut", "2 Sb, with Y2Cu2 at 0.75 Å beneath it as cut"]}, "method": {"name": "r²SCAN on a slab", "program": "dft"}, "notes": ["The cut breaks 17.5 Y–Sb (3.26 to 3.37 Å) and 6.6 Cu–Sb (2.65 Å) bonds per nm², besides 8.7 Y–Cu (2.93 Å) contacts, for the two new faces together.", "The slab's two sides differ, so its energy and stress are their means, and any pair of numbers is in the order of the terminations.", "The slab is bare and stoichiometric. A learned potential (PET-OMat) chose its cut.", "The values leave out spin–orbit coupling."], "caution": "Some of these results are doubtful; see the notes after them.", "structure": {"cell": {"a": 9.569}, "sites": [["Y", "12a", 0.375, 0, 0.25], ["Cu", "12b", 0.875, 0, 0.25], ["Sb", "16c", 0.0782, 0.0782, 0.0782]], "relaxed_in": "r²SCAN", "starting_structure": "a calculated one from the Materials Project", "slab": {"atoms": 100, "thickness_A": 23.9, "surface_cell": {"a": 9.57, "b": 9.57, "gamma": 90.0}}}, "values": {"mean_surface_energy_J_per_m2": null, "ionisation_energy_eV": null, "electron_affinity_eV": null}, "ground_state": {"method": "r²SCAN", "program": "dft", "energy_above_hull_meV_per_atom": 8, "magnetic_order": "none"}, "notes_on_the_results": {"notes": ["As cut, the slab has an electric field inside, from a polar cut or from charge that passes between its sides, and it wasn't relaxed. Another termination of this face needn't have one. Such a field tilts a slab's levels, and makes its energy depend on its thickness. So its figures are unreliable, and none is given as a value.", "The remaining notes are on the crystal's structure and ground state.", "In r²SCAN, a gap as narrow as this crystal's is often half the real one, or less."], "on_the_method": {"known_error": "None applies, since it gives no value."}}, "run_times": {"this_property": ["The learned potential PET-OMat, first guess at the structure, which DFT may not use (20 atoms): 7 s on 4 vCPUs (AMD EPYC).", "The learned potential PET-OMat, screening and relaxations of candidate slabs, 3 runs (at most 128 atoms): from 83 s (1 face) to 4.0 min (7 faces) on 16 vCPUs, summing to 6.9 min.", "r²SCAN single point, 26 runs: from 26 s (60 atoms, 9 k-points, cell with vacuum) to 9.5 min (200 atoms, 6 k-points, cell with vacuum) on 16 vCPUs, summing to 87 min.", "r²SCAN single point, 4 runs: from 46 s (40 atoms, 4 k-points, cell with vacuum) to 72 s (20 atoms, 80 k-points) on 4 vCPUs, summing to 3.9 min.", "r²SCAN single point (200 atoms, 18 k-points, cell with vacuum): 11 min on 32 vCPUs (Intel Xeon).", "r²SCAN relaxation in a fixed cell, 9 runs (cell with vacuum): from 47 s (40 atoms, 9 k-points, 5 steps) to 6.5 min (120 atoms, 6 k-points, 7 steps) on 16 vCPUs (Intel Xeon), summing to 31 min.", "r²SCAN relaxation in a fixed cell (200 atoms, 6 k-points, cell with vacuum, 6 steps): 8.9 min on 32 vCPUs (Intel Xeon).", "HSE06 single point with band energies (20 atoms, 32 k-points, bands at 1 k-point): 91 s on 16 vCPUs (AMD EPYC).", "r²SCAN single point with band energies, 2 runs (20 atoms, bands at 1 k-point): 19 s (32 k-points) and 31 s (4×4×4 k-mesh) on 4 vCPUs (Intel Xeon).", "r²SCAN single point with band energies, 2 runs (cell with vacuum): 2.6 min (60 atoms, 16 k-points, bands at 20 k-points) and 5.8 min (100 atoms, 9 k-points, bands at 12 k-points) on 16 vCPUs (Intel Xeon).", "r²SCAN single point with band energies (200 atoms, 6 k-points, bands at 10 k-points, cell with vacuum): 18 min on 32 vCPUs (Intel Xeon).", "HSE06 single point, 3 runs (cell with vacuum): from 65 s (40 atoms, 4 k-points) to 12 min (60 atoms, 6 k-points) on 16 vCPUs, summing to 17 min.", "Together these used 61 vCPU-hours.", "These runs were for 8 cuts of its faces together."]}}